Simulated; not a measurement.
{"fragment": "SiH", "formula": "SiH", "covered_by": "F*, 14 in the cell, or 13.9 a nm²", "face": "Rh(111)", "about": "Part of a network of reactions for the thermal atomic layer deposition of Rh on itself. The slab was cut from the crystal at rev-vdW-DF2's lattice (a = 3.811 Å), and is 6.6 Å thick, with its lowest 50% of atoms held. In rev-vdW-DF2's tests of this slab with Cl, CO and an adatom, a finer k-mesh than the energies' moved an energy of adsorption by up to 0.01 eV (0.6%), a wider cell (where the site was the same) by 0.04 eV (2.1%), and more held layers by 0.06 eV (3.0%), where the percentages are of those energies' mean size. The clean slab has no moment in rev-vdW-DF2, but r²SCAN+rVV10 has a magnetic state that is 3 meV an atom lower, which isn't used.", "method": "Plane-wave PAW DFT in our DFT code. rev-vdW-DF2 made the structures and vibrations, from starts that learned potentials proposed, and r²SCAN+rVV10, optB88-vdW and RPBE are single points on those structures. optB88-vdW is close kin to rev-vdW-DF2, so their agreement shows little. RPBE has no dispersion, so it binds large fragments too weakly, to the slab and to each other. A star marks what is adsorbed. Energies are electronic, with no zero-point energy unless they say so. PET-MAD ran with D3 dispersion. The layer's copies are spectators, and whatever the equation names is added to them. Every structure has that same count, which stay whole on the slab but are arranged anew, and its energy is taken against the layer alone, as its own search arranged it, which needn't be the lowest way. What is added can squeeze the spectators into the rest of a small cell, which can cost more than on a wide face at this coverage. Only a metal atom that is added, bare or in a complex, may bond to spectators, and not if one of its ligands is their like. Any other bond to one counts as another species, and so as another step. Whether such a layer would form, or last at a process's temperature, isn't tested here.", "the_layer_alone_in_rev-vdW-DF2": {"copies_by_their_bonds": {"F to 1 Rh": 5, "F to 2 Rh": 5, "F to 3 Rh": 4}}, "known_errors": ["Against 9 binding energies of H, O and small molecules on Ru, Rh and Ir, derived from measurements, the mean absolute error was 0.33 eV (29% of the mean size) in rev-vdW-DF2, 0.49 (43%) in r²SCAN+rVV10, 0.33 (29%) in optB88-vdW and 0.29 (25%) in RPBE. In rev-vdW-DF2, all of them were too strong. RPBE's error is mostly that of NH₃ and two alkanes, which it binds too weakly or not at all. In rev-vdW-DF2, 7 differences between them of over 0.2 eV (0.61 on average) were 25% off, and 100% had the right sign. So rev-vdW-DF2 missed our pass mark (0.2 eV and 25%, with differences under 50% off and 85% right in sign). Trends between faces are barely tested. No measured case had a halogen, a precursor or a large ligand, or was on Mo or a compound.", "That check is of clean faces. Among spectators only two values were checked, water's binding among O on Ru and CO's barrier to burning among O on Rh (with 0.44 of a layer, against the measured 0.5), and the mean absolute error was 0.18 eV (20% of the mean size) in rev-vdW-DF2, 0.33 (37%) in r²SCAN+rVV10, 0.18 (21%) in optB88-vdW and 0.27 (30%) in RPBE. These are too few for a pass.", "A lower arrangement may exist. A fragment that is no step's reactant has seldom had such a start.", "Of 161 random states and tops on covered faces, a search twice as long from another seed found one lower by over 0.1 eV for 29 (18%), by 1.12 eV at most, and only a higher one for 25. It found one for 1 of the 2 that had none.", "In 14 random cases with no spin in the narrower cells, VASP's r²SCAN+rVV10 gave the saddles' heights over their two ends within 0.008 eV of this program's on average (1.0% of their mean size), and 0.04 eV at worst."], "outcome": "The learned potential PET-MAD found no minimum in which it and the layer both stay whole, with no bond between them that would count here as another species. So DFT didn't run it, which doesn't show that it can't bind.", "its_starts": "a spectator rose out of contact with the slab (70 starts); it bonded to a spectator (2 starts)", "run_times": ["a search for a fragment's layers with the learned potential PET-MAD (88 atoms): 1,709 s on 16 vCPUs (AMD EPYC).", "anneals by molecular dynamics, and relaxations with a learned potential, and not DFT (78 atoms): 141 s on one shared H100.", "relaxations with a learned potential, and not DFT (78 atoms): 2 s on one shared H100.", "rev-vdW-DF2 relaxation of a slab in our DFT code, 4 runs (78 atoms): 59 to 111 s each on 16 vCPUs (AMD EPYC).", "rev-vdW-DF2 single point on a slab in our DFT code, with a search for lower electronic states (78 atoms): 252 s on 16 vCPUs (AMD EPYC).", "a search for a fragment's poses with the learned potential PET-MAD (66 atoms): 64 s on 16 vCPUs (AMD EPYC).", "a search for a fragment's poses among spectators with the learned potential PET-MAD (80 atoms): 377 s on 16 vCPUs (AMD EPYC)."]}